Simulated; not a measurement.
{"series": "The ions of MoF₃₋ₙ(OH)ₙ, in the gas", "what_changes": "the number of F ligands that OH replaces, n", "about": "These values are gathered from the members' own records, and the series may have further members that aren't given here. A pair of members is compared in the methods that have both. The methods disagree on it if two put it in opposite orders, each by more than any stated margin, and it's otherwise too close to tell if one is within that margin. Signs are counted likewise. A percentage is null where the mean size is within the margin. Agreement between methods doesn't show that they're right.", "quantities": [{"quantity": "the vertical ionisation energy, in eV", "methods_and_checks": ["Single points in PySCF, in a triple-zeta basis with diffuse functions (quadruple zeta for CCSD(T)), on ωB97X-D3(BJ) structures, with a shared spin–orbit shift and, unless the value is vertical, zero-point energy. A member may never have been made. The check that follows covers only the members that are marked as within it. On 24 measured vertical ionisation energies of transition metals' compounds (d⁰ and d¹⁰ halides and oxides, metallocenes and two carbonyls), ωB97M-V is off by a mean of 0.22 eV (2.3%), which passes the limit of 5% that was set beforehand, as do its trends."], "members": [{"member": "MoF3", "ωB97M-V": 9.95, "PBE0-D3(BJ)": 9.96, "r²SCAN-D4": 9.66, "B2GP-PLYP-D3(BJ)": 9.86, "CCSD(T)": 9.92}, {"member": "MoF2(OH)", "ωB97M-V": 9.34, "PBE0-D3(BJ)": 9.34, "r²SCAN-D4": 9.06, "B2GP-PLYP-D3(BJ)": 9.23, "CCSD(T)": 9.3}, {"member": "Mo(OH)3", "ωB97M-V": 8.4, "PBE0-D3(BJ)": 8.37, "r²SCAN-D4": 8.14, "B2GP-PLYP-D3(BJ)": 8.31, "CCSD(T)": 8.4}], "agreement": {"margin": 0.05, "all methods": {"on_each_member's_sign": {"agree": 3, "disagree": 0}, "on_each_pair's_order": {"agree": 3, "disagree": 0}}, "PBE0-D3(BJ) against ωB97M-V": {"on_each_member's_sign": {"agree": 3, "disagree": 0}, "on_each_pair's_order": {"agree": 3, "disagree": 0}, "mean_difference": -0.00667, "mean_absolute_difference_as_percent_of_the_mean_size": 0.1, "mean_absolute_difference_in_changes_between_members_as_percent_of_their_mean_size": 2.6}, "r²SCAN-D4 against ωB97M-V": {"on_each_member's_sign": {"agree": 3, "disagree": 0}, "on_each_pair's_order": {"agree": 3, "disagree": 0}, "mean_difference": -0.277, "mean_absolute_difference_as_percent_of_the_mean_size": 3.0, "mean_absolute_difference_in_changes_between_members_as_percent_of_their_mean_size": 1.9}, "B2GP-PLYP-D3(BJ) against ωB97M-V": {"on_each_member's_sign": {"agree": 3, "disagree": 0}, "on_each_pair's_order": {"agree": 3, "disagree": 0}, "mean_difference": -0.0967, "mean_absolute_difference_as_percent_of_the_mean_size": 1.0, "mean_absolute_difference_in_changes_between_members_as_percent_of_their_mean_size": 1.3}, "CCSD(T) against ωB97M-V": {"on_each_member's_sign": {"agree": 3, "disagree": 0}, "on_each_pair's_order": {"agree": 3, "disagree": 0}, "mean_difference": -0.0233, "mean_absolute_difference_as_percent_of_the_mean_size": 0.3, "mean_absolute_difference_in_changes_between_members_as_percent_of_their_mean_size": 2.6}}}, {"quantity": "the adiabatic ionisation energy, in eV", "methods_and_checks": ["Single points in PySCF, in a triple-zeta basis with diffuse functions (quadruple zeta for CCSD(T)), on ωB97X-D3(BJ) structures, with a shared spin–orbit shift and, unless the value is vertical, zero-point energy. A member may never have been made. Each ion has the lowest form that any start reached. Other isomers weren't searched for, and may lie lower. The check that follows covers only the members that are marked as within it. On 23 measured adiabatic ionisation energies of transition metals' compounds (small oxides, carbonyls, Cp compounds and three monofluorides), ωB97M-V is off by a mean of 0.22 eV (2.9%), which passes the limit of 5% that was set beforehand, as do its trends."], "members": [{"member": "MoF3", "ωB97M-V": 9.54, "PBE0-D3(BJ)": 9.53, "r²SCAN-D4": 9.31, "B2GP-PLYP-D3(BJ)": 9.49, "CCSD(T)": 9.55}, {"member": "MoF2(OH)", "ωB97M-V": 8.68, "PBE0-D3(BJ)": 8.68, "r²SCAN-D4": 8.51, "B2GP-PLYP-D3(BJ)": 8.62, "CCSD(T)": 8.69}, {"member": "Mo(OH)3", "note": "The singlet of Mo(OH)3⁺ lies too close to its triplet to be sure of its spin.", "ωB97M-V": 7.51, "PBE0-D3(BJ)": 7.5, "r²SCAN-D4": 7.37, "B2GP-PLYP-D3(BJ)": 7.42, "CCSD(T)": 7.53}], "agreement": {"margin": 0.05, "all methods": {"on_each_member's_sign": {"agree": 3, "disagree": 0}, "on_each_pair's_order": {"agree": 3, "disagree": 0}}, "PBE0-D3(BJ) against ωB97M-V": {"on_each_member's_sign": {"agree": 3, "disagree": 0}, "on_each_pair's_order": {"agree": 3, "disagree": 0}, "mean_difference": -0.00667, "mean_absolute_difference_as_percent_of_the_mean_size": 0.1, "mean_absolute_difference_in_changes_between_members_as_percent_of_their_mean_size": 0.5}, "r²SCAN-D4 against ωB97M-V": {"on_each_member's_sign": {"agree": 3, "disagree": 0}, "on_each_pair's_order": {"agree": 3, "disagree": 0}, "mean_difference": -0.18, "mean_absolute_difference_as_percent_of_the_mean_size": 2.1, "mean_absolute_difference_in_changes_between_members_as_percent_of_their_mean_size": 4.4}, "B2GP-PLYP-D3(BJ) against ωB97M-V": {"on_each_member's_sign": {"agree": 3, "disagree": 0}, "on_each_pair's_order": {"agree": 3, "disagree": 0}, "mean_difference": -0.0667, "mean_absolute_difference_as_percent_of_the_mean_size": 0.8, "mean_absolute_difference_in_changes_between_members_as_percent_of_their_mean_size": 2.0}, "CCSD(T) against ωB97M-V": {"on_each_member's_sign": {"agree": 3, "disagree": 0}, "on_each_pair's_order": {"agree": 3, "disagree": 0}, "mean_difference": 0.0133, "mean_absolute_difference_as_percent_of_the_mean_size": 0.2, "mean_absolute_difference_in_changes_between_members_as_percent_of_their_mean_size": 0.5}}}, {"quantity": "the adiabatic electron affinity, in eV", "methods_and_checks": ["Single points in PySCF, in a triple-zeta basis with diffuse functions (quadruple zeta for CCSD(T)), on ωB97X-D3(BJ) structures, with a shared spin–orbit shift and, unless the value is vertical, zero-point energy. A member may never have been made. Each ion has the lowest form that any start reached. Other isomers weren't searched for, and may lie lower. The check that follows covers only the members that are marked as within it. On 36 measured adiabatic electron affinities of transition metals' compounds (mostly oxides and carbonyls, with only two halides), ωB97M-V is off by a mean of 0.20 eV (9.8%), which passes the limit of 12% that was set beforehand, as do its trends."], "members": [{"member": "MoF3", "note": "The triplet of MoF3⁻ lies too close to its quintet to be sure of its spin.", "ωB97M-V": 1.19, "PBE0-D3(BJ)": 1.2, "r²SCAN-D4": 1.17, "B2GP-PLYP-D3(BJ)": 1.22, "CCSD(T)": 1.28}, {"member": "MoF2(OH)", "note": "The methods disagree on the spin of MoF2(OH)⁻: the quintet is lower in PBE0-D3(BJ) and r²SCAN-D4, by up to 0.08 eV. The relaxed MoF2(OH)⁻ is taken as the triplet in every method. In the reference determinant of B2GP-PLYP-D3(BJ), MoF2(OH)⁻ is a mixture of spins (⟨S²⟩ is 2.17, against 2.00 for a pure triplet), which makes B2GP-PLYP-D3(BJ) less sure.", "ωB97M-V": 0.97, "PBE0-D3(BJ)": 0.83, "r²SCAN-D4": 0.87, "B2GP-PLYP-D3(BJ)": 0.96, "CCSD(T)": 1.04}, {"member": "Mo(OH)3", "note": "In the reference determinant of CCSD(T), Mo(OH)3⁻ is a mixture of spins (⟨S²⟩ is 2.20, against 2.00 for a pure triplet), which makes CCSD(T) and B2GP-PLYP-D3(BJ) less sure.", "ωB97M-V": 0.73, "PBE0-D3(BJ)": 0.65, "r²SCAN-D4": 0.72, "B2GP-PLYP-D3(BJ)": 0.68, "CCSD(T)": 0.85}], "agreement": {"margin": 0.05, "all methods": {"on_each_member's_sign": {"agree": 3, "disagree": 0}, "on_each_pair's_order": {"agree": 3, "disagree": 0}}, "PBE0-D3(BJ) against ωB97M-V": {"on_each_member's_sign": {"agree": 3, "disagree": 0}, "on_each_pair's_order": {"agree": 3, "disagree": 0}, "mean_difference": -0.07, "mean_absolute_difference_as_percent_of_the_mean_size": 8.0, "mean_absolute_difference_in_changes_between_members_as_percent_of_their_mean_size": 32.6}, "r²SCAN-D4 against ωB97M-V": {"on_each_member's_sign": {"agree": 3, "disagree": 0}, "on_each_pair's_order": {"agree": 3, "disagree": 0}, "mean_difference": -0.0433, "mean_absolute_difference_as_percent_of_the_mean_size": 4.5, "mean_absolute_difference_in_changes_between_members_as_percent_of_their_mean_size": 19.6}, "B2GP-PLYP-D3(BJ) against ωB97M-V": {"on_each_member's_sign": {"agree": 3, "disagree": 0}, "on_each_pair's_order": {"agree": 3, "disagree": 0}, "mean_difference": -0.01, "mean_absolute_difference_as_percent_of_the_mean_size": 3.1, "mean_absolute_difference_in_changes_between_members_as_percent_of_their_mean_size": 17.4}, "CCSD(T) against ωB97M-V": {"on_each_member's_sign": {"agree": 3, "disagree": 0}, "on_each_pair's_order": {"agree": 3, "disagree": 0}, "mean_difference": 0.0933, "mean_absolute_difference_as_percent_of_the_mean_size": 9.7, "mean_absolute_difference_in_changes_between_members_as_percent_of_their_mean_size": 10.9}}}, {"quantity": "the peak of the total cross section for ionisation by electrons, in Å²", "methods_and_checks": ["The binary-encounter-Bethe (BEB) model, on PySCF's Hartree–Fock orbitals with its threshold moved to DFT's ionisation energy, or on G₀W₀'s levels from ωB97X-D3(BJ). Both have core potentials beyond Ne. On 1 measured peak cross section of a transition metal's compound, BEB on Hartree–Fock's levels is off by 0.30 Å² (2.0%), but that is too few to judge."], "members": [{"member": "MoF3", "BEB on Hartree–Fock's levels": 6.95, "BEB on G₀W₀'s levels": 8.33}, {"member": "MoF2(OH)", "BEB on Hartree–Fock's levels": 7.91, "BEB on G₀W₀'s levels": 9.41}, {"member": "Mo(OH)3", "BEB on Hartree–Fock's levels": 9.79, "BEB on G₀W₀'s levels": 11.9}], "agreement": {"BEB on G₀W₀'s levels against BEB on Hartree–Fock's levels": {"on_each_member's_sign": {"agree": 3, "disagree": 0}, "on_each_pair's_order": {"agree": 3, "disagree": 0}, "mean_difference": 1.66, "mean_absolute_difference_as_percent_of_the_mean_size": 20.2, "mean_absolute_difference_in_changes_between_members_as_percent_of_their_mean_size": 25.7}}}, {"quantity": "the mean static electronic polarisability, in Å³", "methods_and_checks": ["ωB97M-V without its VV10 term, in PySCF, with all electrons in x2c-TZVPPall and diffuse functions. The polarisability is the electronic part alone, from the dipole in small static fields. The check that follows covers only the members that are marked as within it. On 16 measured polarisabilities (of hydrides, halides, three metallocenes and OsO4), ωB97M-V is off by a mean of 0.31 Å³ (3.6%), which passes the limit of 6% that was set beforehand, as do its trends."], "members": [{"member": "MoF3", "ωB97M-V": 5.41}, {"member": "MoF2(OH)", "ωB97M-V": 6.25}, {"member": "Mo(OH)3", "ωB97M-V": 8.04}]}]}